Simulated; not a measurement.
{"series": "Ions by the loss of Br from SnMeBrₙ, in the gas", "what_changes": "the number of Br ligands, n", "about": "These values are gathered from the members' own records, and the series may have further members that aren't given here. A pair of members is compared in the methods that have both. The methods disagree on it if two put it in opposite orders, each by more than any stated margin, and it's otherwise too close to tell if one is within that margin. Signs are counted likewise. A percentage is null where the mean size is within the margin. Agreement between methods doesn't show that they're right.", "quantities": [{"quantity": "the threshold at 0 K of dissociative attachment, with the electron on what is lost, in eV", "methods_and_checks": ["A threshold is the least energy that an electron has to bring for the parts at rest, with no barrier or resonance calculated, and a negative one means that the step gives out energy. Single points in PySCF, in a triple-zeta basis with diffuse functions (quadruple zeta for CCSD(T)), on ωB97X-D3(BJ) structures, with a shared spin–orbit shift and, unless the value is vertical, zero-point energy. A member may never have been made. Each ion has the lowest form that any start reached. Other isomers weren't searched for, and may lie lower. Thresholds of attachment aren't checked against measurements."], "members": [{"member": "e⁻ + SnMeBr → SnMe + Br⁻", "ωB97M-V": 0.13, "PBE0-D3(BJ)": 0.2, "r²SCAN-D4": 0.18, "B2GP-PLYP-D3(BJ)": 0.23, "CCSD(T)": 0.15}, {"member": "e⁻ + SnMeBr2 → SnMeBr + Br⁻", "ωB97M-V": -1.3, "PBE0-D3(BJ)": -1.15, "r²SCAN-D4": -1.1, "B2GP-PLYP-D3(BJ)": -1.26, "CCSD(T)": -1.33}, {"member": "e⁻ + SnMeBr3 → SnMeBr2 + Br⁻", "ωB97M-V": -0.1, "PBE0-D3(BJ)": -0.09, "r²SCAN-D4": -0.18, "B2GP-PLYP-D3(BJ)": -0.05, "CCSD(T)": -0.05}], "agreement": {"margin": 0.05, "all methods": {"on_each_member's_sign": {"agree": 2, "disagree": 0, "too_close_to_tell": 1}, "on_each_pair's_order": {"agree": 3, "disagree": 0}}, "PBE0-D3(BJ) against ωB97M-V": {"on_each_member's_sign": {"agree": 3, "disagree": 0}, "on_each_pair's_order": {"agree": 3, "disagree": 0}, "mean_difference": 0.0767, "mean_absolute_difference_as_percent_of_the_mean_size": 15.0, "mean_absolute_difference_in_changes_between_members_as_percent_of_their_mean_size": 9.8}, "r²SCAN-D4 against ωB97M-V": {"on_each_member's_sign": {"agree": 3, "disagree": 0}, "on_each_pair's_order": {"agree": 3, "disagree": 0}, "mean_difference": 0.0567, "mean_absolute_difference_as_percent_of_the_mean_size": 21.6, "mean_absolute_difference_in_changes_between_members_as_percent_of_their_mean_size": 19.6}, "B2GP-PLYP-D3(BJ) against ωB97M-V": {"on_each_member's_sign": {"agree": 2, "disagree": 0, "too_close_to_tell": 1}, "on_each_pair's_order": {"agree": 3, "disagree": 0}, "mean_difference": 0.0633, "mean_absolute_difference_as_percent_of_the_mean_size": 12.4, "mean_absolute_difference_in_changes_between_members_as_percent_of_their_mean_size": 4.2}, "CCSD(T) against ωB97M-V": {"on_each_member's_sign": {"agree": 2, "disagree": 0, "too_close_to_tell": 1}, "on_each_pair's_order": {"agree": 3, "disagree": 0}, "mean_difference": 0.0133, "mean_absolute_difference_as_percent_of_the_mean_size": 6.5, "mean_absolute_difference_in_changes_between_members_as_percent_of_their_mean_size": 5.6}}}, {"quantity": "the threshold at 0 K of dissociative ionisation, in eV", "methods_and_checks": ["A threshold is the least energy that an electron has to bring for the parts at rest, with no barrier or resonance calculated, and a negative one means that the step gives out energy. Single points in PySCF, in a triple-zeta basis with diffuse functions (quadruple zeta for CCSD(T)), on ωB97X-D3(BJ) structures, with a shared spin–orbit shift and, unless the value is vertical, zero-point energy. A member may never have been made. Each ion has the lowest form that any start reached. Other isomers weren't searched for, and may lie lower. The check that follows covers only the members that are marked as within it. On 16 measured thresholds of dissociative ionisation (of halomethanes, three hydrides and three carbonyls), ωB97M-V is off by a mean of 0.25 eV (2.1%), which passes the limit of 3% that was set beforehand, as do its trends."], "members": [{"member": "e⁻ + SnMeBr → SnMe⁺ + Br + 2 e⁻", "ωB97M-V": 10.09, "PBE0-D3(BJ)": 10.25, "r²SCAN-D4": 10.38, "B2GP-PLYP-D3(BJ)": 10.19, "CCSD(T)": 10.19}, {"member": "e⁻ + SnMeBr2 → SnMeBr⁺ + Br + 2 e⁻", "ωB97M-V": 10.37, "PBE0-D3(BJ)": 10.43, "r²SCAN-D4": 10.49, "B2GP-PLYP-D3(BJ)": 10.38, "CCSD(T)": 10.42}, {"member": "e⁻ + SnMeBr3 → SnMeBr2⁺ + Br + 2 e⁻", "ωB97M-V": 10.71, "PBE0-D3(BJ)": 10.74, "r²SCAN-D4": 10.8, "B2GP-PLYP-D3(BJ)": 10.73, "CCSD(T)": 10.78}], "agreement": {"margin": 0.05, "all methods": {"on_each_member's_sign": {"agree": 3, "disagree": 0}, "on_each_pair's_order": {"agree": 3, "disagree": 0}}, "PBE0-D3(BJ) against ωB97M-V": {"on_each_member's_sign": {"agree": 3, "disagree": 0}, "on_each_pair's_order": {"agree": 3, "disagree": 0}, "mean_difference": 0.0833, "mean_absolute_difference_as_percent_of_the_mean_size": 0.8, "mean_absolute_difference_in_changes_between_members_as_percent_of_their_mean_size": 21.0}, "r²SCAN-D4 against ωB97M-V": {"on_each_member's_sign": {"agree": 3, "disagree": 0}, "on_each_pair's_order": {"agree": 3, "disagree": 0}, "mean_difference": 0.167, "mean_absolute_difference_as_percent_of_the_mean_size": 1.6, "mean_absolute_difference_in_changes_between_members_as_percent_of_their_mean_size": 32.3}, "B2GP-PLYP-D3(BJ) against ωB97M-V": {"on_each_member's_sign": {"agree": 3, "disagree": 0}, "on_each_pair's_order": {"agree": 3, "disagree": 0}, "mean_difference": 0.0433, "mean_absolute_difference_as_percent_of_the_mean_size": 0.4, "mean_absolute_difference_in_changes_between_members_as_percent_of_their_mean_size": 14.5}, "CCSD(T) against ωB97M-V": {"on_each_member's_sign": {"agree": 3, "disagree": 0}, "on_each_pair's_order": {"agree": 3, "disagree": 0}, "mean_difference": 0.0733, "mean_absolute_difference_as_percent_of_the_mean_size": 0.7, "mean_absolute_difference_in_changes_between_members_as_percent_of_their_mean_size": 8.1}}}, {"quantity": "the threshold at 0 K of dissociative attachment, with the electron on what remains, in eV", "methods_and_checks": ["A threshold is the least energy that an electron has to bring for the parts at rest, with no barrier or resonance calculated, and a negative one means that the step gives out energy. Single points in PySCF, in a triple-zeta basis with diffuse functions (quadruple zeta for CCSD(T)), on ωB97X-D3(BJ) structures, with a shared spin–orbit shift and, unless the value is vertical, zero-point energy. A member may never have been made. Each ion has the lowest form that any start reached. Other isomers weren't searched for, and may lie lower. Thresholds of attachment aren't checked against measurements."], "members": [{"member": "e⁻ + SnMeBr → SnMe⁻ + Br", "ωB97M-V": 2.54, "PBE0-D3(BJ)": 2.53, "r²SCAN-D4": 2.47, "B2GP-PLYP-D3(BJ)": 2.63, "CCSD(T)": 2.48}, {"member": "e⁻ + SnMeBr2 → SnMeBr⁻ + Br", "ωB97M-V": 0.67, "PBE0-D3(BJ)": 0.82, "r²SCAN-D4": 0.87, "B2GP-PLYP-D3(BJ)": 0.74, "CCSD(T)": 0.65}, {"member": "e⁻ + SnMeBr3 → SnMeBr2⁻ + Br", "ωB97M-V": -0.05, "PBE0-D3(BJ)": 0.11, "r²SCAN-D4": 0.1, "B2GP-PLYP-D3(BJ)": 0.01, "CCSD(T)": -0.02}], "agreement": {"margin": 0.05, "all methods": {"on_each_member's_sign": {"agree": 2, "disagree": 0, "too_close_to_tell": 1}, "on_each_pair's_order": {"agree": 3, "disagree": 0}}, "PBE0-D3(BJ) against ωB97M-V": {"on_each_member's_sign": {"agree": 2, "disagree": 0, "too_close_to_tell": 1}, "on_each_pair's_order": {"agree": 3, "disagree": 0}, "mean_difference": 0.1, "mean_absolute_difference_as_percent_of_the_mean_size": 9.8, "mean_absolute_difference_in_changes_between_members_as_percent_of_their_mean_size": 6.6}, "r²SCAN-D4 against ωB97M-V": {"on_each_member's_sign": {"agree": 2, "disagree": 0, "too_close_to_tell": 1}, "on_each_pair's_order": {"agree": 3, "disagree": 0}, "mean_difference": 0.0933, "mean_absolute_difference_as_percent_of_the_mean_size": 12.9, "mean_absolute_difference_in_changes_between_members_as_percent_of_their_mean_size": 10.4}, "B2GP-PLYP-D3(BJ) against ωB97M-V": {"on_each_member's_sign": {"agree": 2, "disagree": 0, "too_close_to_tell": 1}, "on_each_pair's_order": {"agree": 3, "disagree": 0}, "mean_difference": 0.0733, "mean_absolute_difference_as_percent_of_the_mean_size": 6.7, "mean_absolute_difference_in_changes_between_members_as_percent_of_their_mean_size": 1.2}, "CCSD(T) against ωB97M-V": {"on_each_member's_sign": {"agree": 2, "disagree": 0, "too_close_to_tell": 1}, "on_each_pair's_order": {"agree": 3, "disagree": 0}, "mean_difference": -0.0167, "mean_absolute_difference_as_percent_of_the_mean_size": 3.4, "mean_absolute_difference_in_changes_between_members_as_percent_of_their_mean_size": 3.5}}}]}